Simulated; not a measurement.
{"formula": "NaPrP2S6", "space_group": "P2_1/c", "property": "band gap under pressure", "method": {"name": "r²SCAN, from cells of slightly less and more volume with the shape and atoms relaxed, at 0 K", "program": "our DFT code", "known_error": "In our tests of r²SCAN on nine mostly stiff crystals without moments, the gap's dE/d ln V was on average 1.0 eV from the measured one and its dE/dP 7 meV per GPa, though a soft crystal's error per GPa can be many times that; none of those tests used our PAW files with 4f in the core."}, "notes": ["With 4f held in the core, the band edges are those of the other electrons, and the real crystal may have a 4f level between them.", "The remaining notes are on the crystal's structure and ground state.", "Pr is calculated as trivalent, with its 4f electrons held in the core, so their moment and levels are left out. Its PAW file is pslibrary's, regenerated with an added f projector that was set by agreement with VASP.", "The gap in r²SCAN is usually too narrow, but the 4f levels that are left out, above all Pr's and Tb's, can really lie inside a wide gap, and make the real one narrower still."], "caution": "Some of these results are doubtful; see the notes after them.", "structure": {"cell": {"a": 11.769, "b": 7.469, "c": 11.222, "beta": 112.03}, "sites": [["Na", "4e", 0.1424, 0.1137, 0.3735], ["Pr", "4e", 0.3428, 0.6092, 0.5875], ["P", "4e", 0.1925, 0.6147, 0.2446], ["P", "4e", 0.3233, 0.1011, 0.7467], ["S", "4e", 0.0912, 0.5084, 0.3354], ["S", "4e", 0.1158, 0.6929, 0.0603], ["S", "4e", 0.2155, 0.211, 0.1294], ["S", "4e", 0.3033, 0.6854, 0.848], ["S", "4e", 0.4059, 0.1868, 0.9313], ["S", "4e", 0.4468, 0.5192, 0.1844]], "relaxed_in": "r²SCAN", "starting_structure": "a measured one from the Crystallography Open Database"}, "values": {"gap_slope_with_pressure_meV_per_GPa": -14.9, "gap_slope_with_log_volume_eV": 0.42, "least_direct_gap_slope_with_log_volume_eV": 0.46, "hydrostatic_bulk_modulus_GPa": 28.2}, "ground_state": {"method": "r²SCAN", "program": "our DFT code", "energy_above_hull_meV_per_atom": 0, "band_gap_eV": 3.19, "magnetic_order_without_4f_moments": "none"}, "notes_on_the_results": {"notes": ["With 2% less and more volume (steps of 0.02 in ln V), and the shape and atoms relaxed, the pressure changes by +0.61 and −0.52 GPa, which is a bulk modulus of 28.2 GPa. Each 1% of volume changes a by 0.59%, b by 0.27% and c by 0.23%, and the angles too.", "The r²SCAN gap changes by −8 meV when squeezed and by +8 meV when stretched, so dE/d ln V is 0.42 eV and dE/dP is −14.9 meV per GPa.", "The least direct gap changes by −9 meV when squeezed and by +10 meV when stretched, so its dE/d ln V is 0.46 eV and its dE/dP is −16.4 meV per GPa.", "A slope of under 1 eV in the volume is within the method's error, so even its sign is unsure."]}, "run_times": {"this_property": ["Our DFT code, r²SCAN relaxation in a fixed cell, 9 runs (40 atoms, 48 k-points): from 34 s (3 steps) to 2.4 min (6 steps) on 16 vCPUs, summing to 12 min.", "Our DFT code, r²SCAN single point with band energies, 3 runs (40 atoms, 12 k-points, bands at 33 k-points): 19 to 35 s each on 16 vCPUs, summing to 76 s.", "Together these used 3.6 vCPU-hours."]}}